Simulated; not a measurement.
{"kind": "a ferroelectric domain wall's energy and its barrier to moving", "material": "Hf₀.₅Zr₀.₅O₂ (ordered, in planes that alternate along c)", "phase": "the polar orthorhombic phase (Pca2₁), with its long axis a, its polar and spacer layers of oxygen stacked along b, and its polar axis c. Its non-polar parent is taken as the cubic fluorite", "condition": "on its own relaxed lattice", "wall": "180° wall on (110), with the tetragonal pattern kept and the polar layers in register", "domains": "B is A under the operation (−a,b,−c) about a cation's site of the cubic fluorite. The tetragonal pattern is the oxygen columns' alternating shift along a.", "route": "As the wall moves, the threefold oxygens pass through the cations' plane, into the next tetrahedron along c.", "method": "Plane-wave PAW DFT at 0 K, with no applied field and no zero-point energy, in our DFT code, whose builds are named with the runs below. The main method is r²SCAN+rVV10, on whose forces the structures were relaxed. The periodic cell has 180 sites and two walls, and is 55 Å long. Its first two vectors are the single domain's, and its third was free. The two domains were joined at a plane and relaxed, from 1 start. The learned potential PET-MAD then relaxed 15 shaken or shifted copies of one wall, and found no other low form that passed our tests. The step is a climbing elastic band of 11 images, on which one wall moves by 3.64 Å to its next like place, everywhere at once. PET-MAD relaxed 4 starting paths, and DFT 2 of them, with steps that the potential proposed. For those starts and steps, a rough term for long-range electric fields was added to the potential. All that was done again in r²SCAN and PBEsol, each from its own relaxed crystal. The values in LDA and HSE06 are single points on the main method's structures, stretched to each one's own lattice, which tend to agree better than separate relaxations would. VASP 6.6.1 repeated the main method's points, with its own PAW potentials at 600 eV. Our DFT code's energies are on a 4×3×1 k-mesh through Γ, where the relaxations had it shifted, at a cutoff of 540 eV (510 in HSE06). Its search for lower electronic states was on for each of those points, which were closed shells, without spin. A real wall moves far more easily, by small nuclei and with the help of heat.", "numerical_checks": "In a few early wurtzites and PbTiO₃, VASP's wall energies and barriers on the same structures lay within 3% of these. In 19 walls a search three times as wide changed no energy by over 0.1%, and lowered no barrier by over 3.4 mJ/m² (7%). In short cells of 17 wurtzites and PbTiO₃ the RPA's wall energies lay 3 to 14% over r²SCAN's, and its barriers within 9%. In AgI, CuI and CuBr its energies were 25 to 290% higher, and its barriers up to 41%. In nine fluorites its energies lay within 3%, but for the Pbca wall's, which were about 10 mJ/m² (35 to 71%) lower, and its barriers were up to 54% higher. In longer cells GaN's values moved by under 1%, and the energy and barrier of PbTiO₃'s 90° wall by 1.5 and 11%.", "series": ["Domain walls in Hf₀.₅Zr₀.₅O₂ (ordered, in planes that alternate along c), on its own relaxed lattice, changing the wall", "The 180° wall on (110), with the tetragonal pattern kept and the polar layers in register, moving so that the threefold oxygens pass through the cations' plane, into the next tetrahedron along c, in crystals of the fluorite family on their own lattices, changing the crystal"], "lab_check": "No measured wall energy, barrier or binding energy was found for HfO₂ or ZrO₂, so these values are unchecked. Of the first twelve 180° walls calculated in Hf₀.₅Zr₀.₅O₂, the main method's lowest is the one that is locally Pbca, which is the one that has been imaged (PMC8814215). That is a weak test, since earlier calculations agree. A preprint's line scans find more La at two of HfO₂'s walls than in the domains (arXiv:2603.15041), and our mark, set beforehand, was that La paired with a vacancy binds by over 0.05 eV at more than half of the walls. It does so at four of the six that were calculated, one of them by only 0.07 eV, and the other two give no binding, since the vacancy hops. That too is weak, as it tests only a sign, and our rule for telling a hop was settled after those runs.", "doubts": ["Some of these results are doubtful; see the notes after them."], "wall_energy_mJ_per_m2": {"r²SCAN+rVV10": 342.6, "r²SCAN": 321.3, "PBEsol": 318.8, "LDA": 338.9, "HSE06": 305.5, "r²SCAN+rVV10 in VASP": 347.3}, "barrier_to_one_step_mJ_per_m2": {"r²SCAN+rVV10": 610.1, "r²SCAN": 609.5, "PBEsol": 572.4, "LDA": 585.3, "HSE06": 605.7, "r²SCAN+rVV10 in VASP": 610.2}, "agreement": "The methods agree on the sign of the wall's energy, and span 11% of the largest value. The methods agree on the sign of the barrier, and span 6% of the largest value.", "frame": "The wall lies in the xy plane, with the domain A above it and B below, and a step moves it upwards, so that B grows. From the non-polar parent, A's cations are shifted against its anions towards +x, and B's towards −x, and at a 90° wall both towards +z as well. A row is a line of atoms along x.", "in_r²SCAN+rVV10": {"single_domain": {"lattice_Å": {"a": 5.251, "b": 5.039, "c": 5.063}, "change_of_polarisation_as_the_wall_passes_by_Berry_phases_µC_per_cm2": 134.4}, "expansion_across_the_wall_pm": 1, "offset_of_A's_cation_lattice_from_B's_along_x_and_y_pm": [19, -8], "rows_across_the_wall": {"columns": "element, height above the wall (Å), shift along x (Å) from the middle of its four cations in the cubic parent", "rows": ["O -8.9 0.556", "O -8.9 0.011", "O -7.1 0.010", "O -7.1 0.537", "O -5.3 0.452", "O -5.3 -0.008", "O -3.5 0.023", "O -3.5 0.458", "O -1.7 0.000", "O -1.7 -0.001", "O 0.2 -0.021", "O 0.2 -0.459", "O 2.0 -0.449", "O 2.0 0.007", "O 3.8 -0.010", "O 3.8 -0.536", "O 5.6 -0.555", "O 5.6 -0.011", "O 7.4 -0.007", "O 7.4 -0.564"]}, "bonds_and_charges": {"about": "An ion's neighbours are the counter-ions within 1.27 times the mean of its three shortest bonds.", "in_a_domain": {"Hf": {"ions_by_number_of_neighbours": {"7": 2}, "shortest_mean_longest_bond_Å": [2.031, 2.144, 2.233], "least_and_most_Bader_charge": [2.73, 2.73]}, "O": {"least_and_most_Bader_charge": [-1.36, -1.34]}, "Zr": {"ions_by_number_of_neighbours": {"7": 2}, "shortest_mean_longest_bond_Å": [2.032, 2.16, 2.248], "least_and_most_Bader_charge": [2.69, 2.69]}}, "within_2.9_Å_of_the_wall": {"Hf": {"ions_by_number_of_neighbours": {"7": 2, "8": 2}, "shortest_mean_longest_bond_Å": [2.002, 2.18, 2.441], "least_and_most_Bader_charge": [2.72, 2.74]}, "O": {"least_and_most_Bader_charge": [-1.39, -1.32]}, "Zr": {"ions_by_number_of_neighbours": {"7": 2}, "shortest_mean_longest_bond_Å": [2.011, 2.164, 2.348], "least_and_most_Bader_charge": [2.69, 2.7]}}, "the_same_at_the_top_of_the_step": {"Hf": {"ions_by_number_of_neighbours": {"7": 2, "8": 2}, "shortest_mean_longest_bond_Å": [1.995, 2.18, 2.571], "least_and_most_Bader_charge": [2.72, 2.76]}, "O": {"least_and_most_Bader_charge": [-1.38, -1.3]}, "Zr": {"ions_by_number_of_neighbours": {"7": 4}, "shortest_mean_longest_bond_Å": [1.986, 2.17, 2.537], "least_and_most_Bader_charge": [2.67, 2.71]}}}, "step": {"wall's_area_in_the_cell_Å2": 36.8, "images'_energies_meV": [0, 70, 536, 796, 1048, 1199, 272, 100, 1094, 1403, 991, 88, 0], "share_of_the_step's_dipole_by_formal_charges": [0.0, 0.09, 0.29, 0.53, 0.55, 0.56, 0.69, 0.68, 0.22, 0.31, 0.58, 0.87, 1.0], "furthest_move": "O, by 2.36 Å"}}, "in_r²SCAN": {"lattice_Å": {"a": 5.266, "b": 5.051, "c": 5.078}, "change_of_polarisation_as_the_wall_passes_by_Berry_phases_µC_per_cm2": 137.3}, "in_PBEsol": {"lattice_Å": {"a": 5.242, "b": 5.034, "c": 5.056}, "change_of_polarisation_as_the_wall_passes_by_Berry_phases_µC_per_cm2": 134.1}, "band_edges": {"about": "On the k-mesh, with the potentials lined up in the middles of the domains.", "r²SCAN+rVV10": {"gap_of_a_single_domain_eV": 4.517, "gap_of_the_cell_with_walls_eV": 4.369, "shifts_of_its_valence_and_conduction_edges_eV": [0.14, -0.01]}, "HSE06": {"gap_of_a_single_domain_eV": 5.631, "gap_of_the_cell_with_walls_eV": 5.479, "shifts_of_its_valence_and_conduction_edges_eV": [0.15, 0.0]}}, "structure_in_r²SCAN+rVV10": {"about": "The atoms within 5.5 Å of the plane where the domains were joined, in Å.", "cell": [[5.063, 0.0, 0.0], [0.0, 7.278, 0.0], [0.125, -1.565, 54.562]], "atoms": ["Hf -0.057 3.375 -4.545", "Hf -0.070 7.141 -4.724", "O -0.864 5.166 -5.093", "O 1.679 6.025 -4.405", "O 1.182 1.521 -4.517", "O 3.725 1.713 -4.317", "Zr 2.563 5.508 -2.643", "Zr 2.448 1.954 -2.661", "O 1.227 3.596 -2.893", "O 3.795 3.767 -2.678", "O -0.798 6.758 -2.900", "O 1.688 7.431 -2.187", "Hf 0.068 -0.024 -0.928", "Hf -0.065 3.704 -0.889", "O -1.217 1.570 -1.145", "O 1.222 2.111 -0.673", "O 1.259 5.307 -1.053", "O 3.804 5.652 -0.765", "Zr 2.619 1.727 0.845", "Zr 2.502 5.450 0.828", "O 1.273 -0.085 0.860", "O 3.841 0.085 1.075", "O 0.801 4.199 1.082", "O 3.378 3.527 0.368", "Hf 0.074 3.817 2.908", "Hf 0.061 0.306 2.728", "O 0.872 5.792 3.273", "O 3.391 4.935 2.586", "O 1.342 1.967 2.500", "O 3.885 2.160 2.699", "Zr 2.621 5.493 4.500", "Zr 2.607 1.948 4.381", "O 1.331 3.646 4.605", "O 3.874 3.783 4.777", "O 0.792 0.844 4.700", "O 3.356 -0.003 3.862"]}, "notes_on_the_results": {"doubts": ["In r²SCAN+rVV10: The cell's two walls aren't alike, so the energy rests on their mean, while the step is one's.", "Only the band's two ends follow the named route, as on the way its dipole runs back by up to 59% of the step's in at least one functional. So the barrier is that of carrying a row of oxygens by 2.4 Å, and isn't what limits the wall, which steps far more easily by its other route."]}, "run_times": ["r²SCAN+rVV10 relaxation of the unit cell in our DFT code, with starts or steps proposed by the learned potential PET-MAD, and its Berry phases (12 atoms): 55 s on 8 vCPUs (AMD EPYC).", "r²SCAN+rVV10 relaxations and elastic bands of a clean wall in our DFT code, with starts or steps proposed by the learned potential PET-MAD and a rough term for long-range fields (180 atoms): 18,613 s on 16 vCPUs (Intel Xeon).", "r²SCAN+rVV10 single points in our DFT code, with a search for lower electronic states (180 atoms): 1,707 s on 16 vCPUs (Intel Xeon).", "LDA relaxation of the unit cell in our DFT code, with starts or steps proposed by the learned potential PET-MAD, and its Berry phases (12 atoms): 55 s on 8 vCPUs (AMD EPYC).", "LDA single points in our DFT code, with a search for lower electronic states (180 atoms): 401 s on 16 vCPUs (Intel Xeon).", "HSE06 relaxation of the unit cell in our DFT code, with starts or steps proposed by the learned potential PET-MAD (12 atoms): 60 s on 8 vCPUs (AMD EPYC).", "HSE06 single points in our DFT code, with a search for lower electronic states (180 atoms): 190 s on one H100.", "r²SCAN relaxation of the unit cell in our DFT code, with starts or steps proposed by the learned potential PET-MAD, and its Berry phases (12 atoms): 61 s on 8 vCPUs (AMD EPYC).", "r²SCAN relaxations and elastic bands of a clean wall in our DFT code, with starts or steps proposed by the learned potential PET-MAD and a rough term for long-range fields (180 atoms): 15,809 s on 16 vCPUs (AMD EPYC).", "r²SCAN single points in our DFT code, with a search for lower electronic states (180 atoms): 1,613 s on 16 vCPUs (AMD EPYC 9755).", "PBEsol relaxation of the unit cell in our DFT code, with starts or steps proposed by the learned potential PET-MAD, and its Berry phases (12 atoms): 62 s on 8 vCPUs (AMD EPYC).", "PBEsol relaxations and elastic bands of a clean wall in our DFT code, with starts or steps proposed by the learned potential PET-MAD and a rough term for long-range fields (180 atoms): 19,480 s on 16 vCPUs (Intel Xeon).", "PBEsol single points in our DFT code, with a search for lower electronic states (180 atoms): 567 s on 16 vCPUs (Intel Xeon)."]}